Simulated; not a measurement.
{"formula": "Rb4PbMg3F12", "space_group": "Im-3m", "property": "relaxed structure and formation energy", "method": {"name": "r²SCAN", "program": "our DFT code", "known_error": "On oxides and halides in our tests, it missed measured formation enthalpies by 0.07 eV per atom and volumes by 1% on average. Its competing phases and elements may have used any of our builds. Put on one zero, their energies agreed within 0.13 meV per atom in nine of ten, but about one magnetic run in fifty ended in another state."}, "notes": ["A learned potential took the relaxation's first steps, and DFT finished it. No distortion of lower symmetry was looked for, except any that an order of spins or orbitals brings, so the crystal may be unstable against one.", "The values with spin–orbit coupling rest on a further run, with no atom moved. All the others leave it out. In our tests on six compounds, our DFT code and VASP differed by 0.01 eV per atom on average in the coupling's effect on the formation energy.", "The hull is built from a list of measured and predicted phases of these elements, in the same method. Most of those were relaxed by a learned potential and then loosely by DFT, which in a few left the potential's cell as it was.", "Without spin–orbit coupling, which lowers free atoms of Tl, Pb, Bi and Po, the cohesive energy is too high.", "A label such as F1 counts that element's sites, in the structure's order.", "The formation energy is relative to bcc Rb, fcc Pb, hcp Mg and F₂ molecules.", "Our list of phases has no other structure of this formula, so none was compared.", "Without spin–orbit coupling, the gap in r²SCAN of a halide of Tl or Pb is typically about 10% too narrow.", "With spin–orbit coupling a gap in r²SCAN is usually too narrow, so it needn't be nearer the real one than the gap without."], "caution": "Some of these results are doubtful; see the notes after them.", "values": {"formation_energy_eV_per_atom": -3.294, "energy_above_hull_meV_per_atom": 39, "cohesive_energy_eV_per_atom": 4.37, "band_gap_eV": 6.2, "density_g_per_cm3": 4.6, "volume_Å3_per_atom": 15.34, "magnetic_order": "none", "formation_energy_with_spin_orbit_eV_per_atom": -3.275, "band_gap_with_spin_orbit_eV": 5.26, "dimensions_of_bonding": 3, "is_polar": false, "nearest_neighbours_Å": {"Mg–F": 1.9, "Pb–F": 2.35, "Rb–F": 3.0}, "neighbours": {"Rb": "12 F (6 at 3.00 and 6 at 3.01 Å) [RbF₁₂ cuboctahedron]", "Pb": "6 F at 2.35 Å [PbF₆ octahedron]", "Mg": "6 F (2 at 1.90 and 4 at 2.12 Å, the nearest two 180° apart) [MgF₆ octahedron, uneven bonds]", "F1": "2 Mg at 2.12 Å (180° apart) and 4 Rb at 3.00 Å", "F2": "1 Mg at 1.90 Å, 1 Pb at 2.35 Å and 4 Rb at 3.01 Å"}, "shortest_distances_of_other_pairs_Å": {"Rb–Pb": 3.68, "Rb–Mg": 3.68}, "lowest_mixture_of_other_formulas": [{"formula": "Rb3Mg2F7", "space_group": "I4/mmm", "share_of_atoms": 0.6, "formation_energy_eV_per_atom": -3.44, "structure_is_from": "Alexandria"}, {"formula": "RbMgF3", "space_group": "Pm-3m", "share_of_atoms": 0.25, "formation_energy_eV_per_atom": -3.541, "structure_is_from": "the Materials Project"}, {"formula": "PbF2", "space_group": "Fm-3m", "share_of_atoms": 0.15, "formation_energy_eV_per_atom": -2.557, "structure_is_from": "the Materials Project"}], "energy_above_that_mixture_meV_per_atom": 39}, "structure": {"cell": {"a": 8.498}, "sites": [["Rb", "8c", 0.25, 0.25, 0.25], ["Pb", "2a", 0, 0, 0], ["Mg", "6b", 0, 0.5, 0.5], ["F", "12d", 0.25, 0, 0.5], ["F", "12e", 0.2768, 0, 0]], "relaxed_in": "r²SCAN", "before_relaxation": {"source": "a calculated one from the Alexandria database", "space_group": "Im-3m", "cell": {"a": 8.633}, "sites": [["Rb", "8c", 0.25, 0.25, 0.25], ["Pb", "2a", 0, 0, 0], ["Mg", "6b", 0, 0.5, 0.5], ["F", "12d", 0.25, 0, 0.5], ["F", "12e", 0.2762, 0, 0]]}}, "notes_on_the_results": {"notes": ["Through its 6 F, Pb shares corners with 6 Mg. Through its 6 F, Mg shares corners with 2 Pb and 4 Mg (Mg–F–Mg 180°). That count leaves out Rb.", "No moments survive from a start with parallel spins.", "Whether the band gap is direct is left open, since the calculated cell is nearly 4 copies of a smaller one, whose bands it folds together."]}, "run_times": {"relaxation_and_ground_state": ["The learned potential PET-MAD, first guess at the structure, which DFT may not use (20 atoms): 16 s on 4 vCPUs (AMD EPYC).", "Our DFT code, r²SCAN single point, 3 runs (20 atoms): from 7 s (3×3×3 k-mesh) to 11 s (3×3×3 k-mesh, spin-polarised) on 4 vCPUs (Intel Xeon), summing to 28 s.", "Our DFT code, r²SCAN relaxation (20 atoms, 3×3×3 k-mesh, 4 steps): 11 s on 4 vCPUs (Intel Xeon).", "Our DFT code, r²SCAN single point with band energies, 2 runs (20 atoms, 3×3×3 k-mesh): 11 s (bands at 15 k-points) and 14 s (bands at 21 k-points) on 4 vCPUs (Intel Xeon).", "Our DFT code, r²SCAN+SOC single point with band energies, 2 runs (20 atoms, 3×3×3 k-mesh): 5 s (bands at 9 k-points) and 17 s (with a search for the band edges over many further k-points) on 16 vCPUs.", "Together these used 11 vCPU-minutes."]}}